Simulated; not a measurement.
{"formula": "In2MoO4(TeO3)2", "space_group": "P2_1/c", "property": "orbital make-up of the electronic states", "method": {"name": "r²SCAN+rVV10, with Löwdin's projections of the states", "program": "our DFT code", "known_error": "In our tests on 61 crystals, our DFT code and VASP agreed within 0.05 eV on a centre and 1 point on a share nine times in ten, but another choice of orbitals often changes a share by 10 to 60% of itself, and typically moves a centre by 0.1 eV, or by 0.3 for an early metal's d and 0.7 for a metal's p."}, "notes": ["Our DFT code projects the states on free atoms' orbitals, made orthogonal by Löwdin's method, and our own script averages over energy, so counts and shares are approximate.", "A shell's centre is the mean energy of the middle 80% of its filled states, over all its element's atoms, and its marks are the means around their 10% and 90% points. Its count includes its share of the bonds, so a formally empty shell has one too.", "What a shell has below the lowest energy that is counted, as in the 2s bands of N, O and F, is left out, so its count can be short.", "Energies are from the valence-band top, and states are counted down to −12 eV, or −17 for In 5s and Te 5s. A shell may have gaps between its marks, so its centre is a mean and needn't be a level. Weight in a distant band can pull a mark far out, and the centre too.", "The shares of the highest filled and the lowest empty state are means over any states that are degenerate with them. Those within 0.3 eV can differ, since a flatter band nearby can outweigh that state.", "The rest of the states lies in shells that aren't named, such as most elements' outer s, or in no orbital, as between the atoms. Most metals' empty p shells aren't projected on, so their neighbours' counts and shares take in part of that weight.", "These states are calculated without spin–orbit coupling, which would split In 5p and Te 5p.", "The remaining notes are on the crystal's structure and ground state.", "In a wide-gap oxide of Ti, V, Nb, Ta, Mo or W, the gap in r²SCAN+rVV10 is typically 0 to 15% below the measured edge of absorption, by our tests."], "values": {"filled_shells": {"In 5s": {"electrons_per_atom": 0.5, "centre_eV": -5.43, "lower_mark_eV": -7.3, "upper_mark_eV": -3.1}, "In 5p": {"electrons_per_atom": 0.7, "centre_eV": -3.86, "lower_mark_eV": -5.7, "upper_mark_eV": -1.8}, "Mo 4d": {"electrons_per_atom": 3.4, "centre_eV": -4.22, "lower_mark_eV": -5.6, "upper_mark_eV": -2.5}, "Te 5s": {"electrons_per_atom": 1.4, "centre_eV": -7.98, "lower_mark_eV": -10.3, "upper_mark_eV": -0.4}, "Te 5p": {"electrons_per_atom": 1.8, "centre_eV": -4.3, "lower_mark_eV": -5.9, "upper_mark_eV": -1.0}, "O 2p": {"electrons_per_atom": 4.9, "centre_eV": -2.75, "lower_mark_eV": -5.5, "upper_mark_eV": -0.8}}, "shares_within_0.3_eV_of_the_valence_band_top_percent": {"O 2p": 71, "Te 5s": 14, "Te 5p": 11, "Mo 4d": 1, "In 5p": 1, "the rest": 3}, "shares_within_0.3_eV_of_the_conduction_band_bottom_percent": {"Mo 4d": 48, "O 2p": 28, "Te 5p": 10, "In 5s": 6, "In 5p": 1, "the rest": 7}, "shares_of_the_highest_filled_state_percent": {"O 2p": 71, "Te 5s": 14, "Te 5p": 11, "In 5p": 1, "Mo 4d": 1, "the rest": 3}, "shares_of_the_lowest_empty_state_percent": {"Mo 4d": 33, "In 5s": 22, "O 2p": 20, "Te 5p": 12, "In 5p": 1, "the rest": 12}}, "structure": {"cell": {"a": 11.97, "b": 5.341, "c": 16.88, "beta": 131.83}, "sites": [["In", "4e", 0.0312, 0.2079, 0.1863], ["In", "4e", 0.1811, 0.7408, 0.1252], ["Mo", "4e", 0.3305, 0.7302, 0.3924], ["Te", "4e", 0.1879, 0.1945, 0.4657], ["Te", "4e", 0.3923, 0.2346, 0.7649], ["O", "4e", 0.0163, 0.1044, 0.9153], ["O", "4e", 0.0824, 0.0486, 0.3256], ["O", "4e", 0.1023, 0.5926, 0.9791], ["O", "4e", 0.189, 0.5306, 0.3732], ["O", "4e", 0.2067, 0.0759, 0.7186], ["O", "4e", 0.2549, 0.5687, 0.779], ["O", "4e", 0.2757, 0.0847, 0.134], ["O", "4e", 0.393, 0.5825, 0.9989], ["O", "4e", 0.3973, 0.5571, 0.2021], ["O", "4e", 0.48, 0.5783, 0.418]], "relaxed_in": "r²SCAN+rVV10", "starting_structure": "a measured one from the Crystallography Open Database"}, "ground_state": {"method": "r²SCAN+rVV10", "program": "our DFT code", "energy_above_hull_meV_per_atom": 0, "magnetic_order": "none"}, "run_times": {"this_property": ["Our DFT code, r²SCAN+rVV10 single point with density of states (60 atoms, 45 k-points, 275-point k-mesh for the density of states): 3.9 min on 16 vCPUs (AMD EPYC)."]}}